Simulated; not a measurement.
{"formula": "C8H6BrCl3O", "space_group": "P-1", "property": "relaxed structure and formation energy", "method": {"name": "r²SCAN+rVV10", "program": "dft", "known_error": "On molecular and organic crystals with hydrogen in our tests, none with a Hubbard U, it put 14 formation energies 0.1 eV per atom below their measured enthalpies, and made volumes 5% too small, on average. Its competing phases and elements may have used any of our builds. Put on one zero, their energies agreed within 0.13 meV per atom in nine of ten, but about one magnetic run in fifty ended in another state."}, "notes": ["The hull is built from a list of measured and predicted phases of these elements, in the same method. Most of those were relaxed by a learned potential and then loosely by DFT, which in a few left the potential's cell as it was.", "The formation energy leaves out zero-point energy, which matters with so much hydrogen.", "The cohesive energy is relative to free atoms, and not to free molecules.", "An organic compound can lie far above the hull and still keep, since its bonds change only over high barriers.", "The groups are judged by their atoms' distances, and leave out bonds to metals.", "A label such as C1 counts that element's sites, in the structure's order.", "The formation energy is relative to graphite, H₂ molecules, O₂ molecules, solid Br₂ and Cl₂ molecules.", "Our list of phases has no other structure of this formula, so none was compared.", "In a crystal of molecules, the gap in r²SCAN+rVV10 was typically 35 to 45% narrower than by G₀W₀ in our tests."], "structure": {"cell": {"a": 3.891, "b": 8.457, "c": 14.895, "alpha": 90.47, "beta": 94.37, "gamma": 92.71}, "sites": [["C", "2i", 0.014, 0.3037, 0.258], ["C", "2i", -0.0111, 0.8462, 0.703], ["C", "2i", 0.0695, 0.6457, 0.8997], ["C", "2i", 0.1078, 0.5719, 0.6926], ["C", "2i", 0.1062, 0.8729, 0.6185], ["C", "2i", 0.2086, 0.8031, 0.9391], ["C", "2i", 0.2253, 0.5949, 0.6077], ["C", "2i", 0.2221, 0.7458, 0.572], ["H", "2i", 0.0039, 0.8811, 0.9524], ["H", "2i", 0.0915, 0.4165, 0.0539], ["H", "2i", 0.1054, 0.9902, 0.5901], ["H", "2i", 0.2774, 0.5711, 0.8831], ["H", "2i", 0.3145, 0.496, 0.5708], ["H", "2i", 0.396, 0.8622, 0.8986], ["O", "2i", 0.1594, 0.328, 0.1791], ["Br", "2i", 0.45, 0.7638, 0.0569], ["Cl", "2i", 0.0995, 0.3839, 0.7364], ["Cl", "2i", 0.1591, 0.9978, 0.2379], ["Cl", "2i", 0.36, 0.7752, 0.465]], "relaxed_in": "r²SCAN+rVV10", "before_relaxation": {"source": "a measured one from the Crystallography Open Database", "space_group": "P-1", "cell": {"a": 4.055, "b": 8.627, "c": 15.183, "alpha": 90.73, "beta": 94.81, "gamma": 90.42}, "sites": [["C", "2i", 0.0043, 0.2915, 0.2586], ["C", "2i", 0.0055, 0.8542, 0.7023], ["C", "2i", 0.0875, 0.657, 0.897], ["C", "2i", 0.1034, 0.5848, 0.6932], ["C", "2i", 0.1189, 0.8747, 0.6205], ["C", "2i", 0.1972, 0.8034, 0.9394], ["C", "2i", 0.2192, 0.6029, 0.6113], ["C", "2i", 0.2248, 0.747, 0.5759], ["H", "2i", 0.0078, 0.8682, 0.9479], ["H", "2i", 0.0249, 0.4058, 0.062], ["H", "2i", 0.124, 0.9727, 0.5958], ["H", "2i", 0.2765, 0.5998, 0.8792], ["H", "2i", 0.2929, 0.5178, 0.5805], ["H", "2i", 0.3415, 0.8583, 0.9023], ["O", "2i", 0.1382, 0.3089, 0.1806], ["Br", "2i", 0.437, 0.7582, 0.0545], ["Cl", "2i", 0.0833, 0.4002, 0.7361], ["Cl", "2i", 0.1363, 0.9874, 0.2413], ["Cl", "2i", 0.3628, 0.7705, 0.4716]]}}, "values": {"formation_energy_eV_per_atom": -0.17, "energy_above_hull_meV_per_atom": 247, "cohesive_energy_eV_per_atom": 4.59, "band_gap_eV": 3.88, "gap_is_direct": false, "least_direct_gap_eV": 3.9, "density_g_per_cm3": 2.07, "volume_Å3_per_atom": 12.85, "magnetic_order": "none", "covalent_groups_of_non_metals_per_formula_unit": {"C8H6BrCl3O": 1}, "dimensions_of_bonding": 0, "is_polar": false, "nearest_neighbours_Å": {"C–H": 1.08, "C–O": 1.36, "C–C": 1.39, "C–Cl": 1.72, "C–Br": 1.96}, "neighbours": {"C1": "1 O at 1.36 Å and 2 C at 1.40 Å", "C2, C4 and C8": "2 C at 1.39 to 1.40 Å (122° apart) and 1 Cl at 1.72 to 1.74 Å", "C3": "2 H at 1.09 Å (110° apart), 1 O at 1.44 Å and 1 C at 1.51 Å (O–C–C 109°)", "C5 and C7": "1 H at 1.08 Å and 2 C at 1.39 Å (C–C–C 118°)", "C6": "2 H at 1.09 Å (111° apart), 1 C at 1.51 Å and 1 Br at 1.96 Å (C–C–Br 108°)", "H1, H2, H3, H4, H5 and H6": "1 C at 1.08 to 1.09 Å", "O": "2 C at 1.36 and 1.44 Å (117° apart)", "Br": "1 C at 1.96 Å", "Cl1, Cl2 and Cl3": "1 C at 1.72 to 1.74 Å"}, "lowest_mixture_of_other_formulas": [{"formula": "C", "share_of_atoms": 0.421}, {"formula": "HCl", "space_group": "Cmc2_1", "share_of_atoms": 0.316, "formation_energy_eV_per_atom": -0.632, "structure_is_from": "the Materials Project"}, {"formula": "(H3O)Br", "space_group": "R3m", "share_of_atoms": 0.263, "formation_energy_eV_per_atom": -0.827, "structure_is_from": "the Materials Project"}], "energy_above_that_mixture_meV_per_atom": 247}, "measured": ["Measured at an unlisted temperature: a = 4.055 Å, b = 8.627 Å, c = 15.183 Å, α = 90.73°, β = 94.81° and γ = 90.42° (Yao et al., Acta Crystallographica E, 2009; COD 2223979). The relaxed volume is 7.8% smaller. In the measured cell, the relaxed fractional coordinates put every atom but H within 0.19 Å of its measured place, and every H within 0.32 Å. A measured place of H is often rough, above all where it was found with X-rays, which hardly see H and put it too near the atom that it is bonded to.", "Measured: volume 13.93 Å³/atom (293 K, diffraction)."], "notes_on_the_results": {"notes": ["DFT reaches this structure both by itself and after a learned potential has taken the relaxation's first steps. No distortion of lower symmetry was looked for, except any that an order of spins or orbitals brings, so the crystal may be unstable against one.", "Its volume ends 8% smaller than in the measured structure from which it began. The calculation leaves out thermal and zero-point expansion.", "The strongest bonds, judged by their lengths, form separate C₈H₆OBrCl₃ groups, and the shortest contact between those is H–H at 2.25 Å. Between atoms other than H it is C–O at 3.30 Å.", "No moments survive from a start with parallel spins.", "The band gap is indirect, from the zone-boundary point k = (0.5, 0, −0.5) to the zone-boundary point k = (0.5, −0.5, 0). The least direct gap lies at the zone-boundary point k = (0.5, −0.5, 0). Here k is in the reciprocal axes of the conventional cell."]}, "run_times": {"relaxation_and_ground_state": ["The learned potential PET-MAD, first guess at the structure, which DFT may not use (38 atoms): 23 s on 4 vCPUs (AMD EPYC).", "r²SCAN+rVV10 single point, 2 runs (38 atoms, 20 k-points, spin-polarised): 9 to 12 s each on 16 vCPUs (AMD EPYC).", "r²SCAN+rVV10 relaxation, 5 runs (38 atoms): from 12 s (20 k-points, 2 steps) to 24 s (20 k-points, 12 steps) on 16 vCPUs (AMD EPYC), summing to 84 s.", "r²SCAN+rVV10 single point with band energies, 2 runs (38 atoms, 20 k-points): 13 s (bands at 45 k-points) and 19 s (bands at 99 k-points) on 16 vCPUs (AMD EPYC).", "Together these used 38 vCPU-minutes."]}}